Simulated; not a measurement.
{"material": "WGe₂ on ZnO(10-10)", "family": "contacts to zinc oxide and gallium oxide", "design": {"semiconductor": "ZnO", "face": "(10-10)", "contact": "WGe2"}, "name": "WGe₂ on ZnO(10-10)", "semiconductor": "ZnO", "semiconductor_face": "(10-10)", "contact": "WGe2", "contact_structure": "MoSi₂ type", "contact_space_group": "I4/mmm", "spin": "none, so any magnetic order is left out", "terminating_element": null, "segregated_element": null, "method": "Periodic cells of alternating semiconductor and contact, each with two interfaces and its own orientation of the contact, which takes the strain. The learned potential PET-MAD chose each cell's endings and arrangement. Our DFT code then relaxed all but the semiconductor's middle in r²SCAN (PAW, 480 eV). A barrier joins r²SCAN's Fermi level to the bulk's HSE06 band edges through the electrostatic potential in that middle, with spin–orbit coupling in the valence edge. It and the interface energy are means of the cell's two interfaces. The interface energy is against the bulk semiconductor and the strained contact, whose strain energy is the learned potential's, at the chemical potentials given, which are in the middle of any range that is left free, and against the pure element for any added atoms. That with no reservoir has each cell at the potentials that favour it least, of those that the two crystals allow. A relaxation has settled once its forces are under 0.12 eV/Å and the next step promises under 0.03 eV, or once they are under 0.35 eV/Å and two steps have gained under 0.03 eV.", "check_against_measurements": {"summary": "This method failed its comparison with measurements on such contacts. Against published electron barriers of 28 contacts on ZnO and β-Ga₂O₃, it was 0.57 eV off (root mean square), and 0.28 eV too low on average. The difference between two contacts was 0.75 eV off, which is worse than the 0.25 eV of predicting none, as it makes barriers vary with the metal far more than measured ones do. Compounds and interface energies are unchecked. That comparison came before the search was made to favour stoichiometric faces, and a rerun of most of its cases was still worse than predicting none. The calculated gaps of ZnO and β-Ga₂O₃ are only 2.50 and 4.19 eV, against a measured 3.35 (as quoted in Allen's thesis, University of Canterbury, 2008) and 4.88 (as quoted by Mock et al., Physical Review B 96, 245205, 2017), so hole barriers are probably too low. So these values are this method's, and aren't known to be a real contact's.", "properties": {}}, "notes": ["every interface is clean and at 0 K; the search lets the outer 3 to 4 Å of each crystal mix, which for a reactive metal can take up most or all of the contact, as that may be only 11 Å thick", "the search is short and can miss the lowest arrangement, and the barriers have no image lowering or band bending", "the k-mesh is shifted to leave out the zone's centre, so states at a band's very edge aren't sampled; a negative barrier means that the Fermi level lies in the band, and its size is rough", "VASP supplied the band edges' small steps from the k-mesh to the true extrema, and the spin–orbit shift", "in choosing the cells, any more or less O than a stoichiometric face has was priced at whichever end of the semiconductor's range of chemical potentials favours it least"], "caution": "Some of these results are doubtful; see the notes after them.", "electron_barrier_eV": -0.04, "hole_barrier_eV": 2.54, "hse06_band_gap_eV": 2.5, "interface_energy_J_per_m2": 1.62, "interface_energy_with_no_reservoir_J_per_m2": 1.62, "values_are": "means over the cells", "cells_without_a_result": 0, "barrier_standard_error_eV": 0.16, "barrier_standard_error_is": "from the 0.27 eV by which such a contact's cells usually scatter", "chemical_potentials_against_the_elements_eV": {"Zn": -1.64, "O": -1.64, "W": 0.13, "Ge": 0.13}, "cells": [{"contact_face": "(001)", "contact_strains_percent": [4.8, -2.5], "area_angstrom2": 67.7, "formula": "Ge48O64W24Zn64", "electron_barrier_eV": -0.08, "hole_barrier_eV": 2.58, "interface_energy_J_per_m2": 1.63, "k_mesh": [4, 4, 1], "largest_force_eV_per_angstrom": 0.072, "relaxation_settled": true, "thickest_mixed_layer_angstrom": 0.0, "contact_atoms": 72, "contact_atoms_over_3.6_angstrom_from_the_semiconductors": 60, "structure_from_the_learned_potential": {"lattice_angstrom": [[6.478, 0.0, 0.0], [0.0, 10.451, 0.0], [1.635, -0.886, 39.569]], "species": ["Ge", "Ge", "Ge", "Ge", "Ge", "Ge", "W", "W", "W", "W", "W", "W", "Ge", "Ge", "Ge", "Ge", "Ge", "Ge", "Zn", "Zn", "O", "O", "O", "O", "Zn", "Zn", "O", "O", "Zn", "Zn", "Zn", "O", "O", "Zn", "O", "O", "Zn", "Zn", "O", "O", "Zn", "Zn", "O", "O", "Zn", "Zn", "O", "O", "Zn", "Zn", "Zn", "O", "Zn", "O", "Zn", "O", "Zn", "O", "Zn", "O", "Zn", "O", "Zn", "O", "Zn", "O", "Zn", "O", "Zn", "O", "Zn", "O", "Zn", "O", "Zn", "O", "Zn", "O", "Zn", "O", "Zn", "O", "Zn", "O", "Zn", "O", "Zn", "O", "Zn", "O", "Zn", "O", "Zn", "O", "Zn", "O", "Zn", "O", "Zn", "O", "Zn", "O", "Zn", "O", "Zn", "O", "Zn", "O", "Zn", "O", "Zn", "O", "Zn", "O", "Zn", "Zn", "O", "O", "Zn", "Zn", "O", "O", "Zn", "Zn", "O", "O", "Zn", "Zn", "O", "O", "Zn", "Zn", "O", "O", "Zn", "Zn", "O", "O", "Zn", "Zn", "O", "O", "O", "O", "Zn", "Zn", "Ge", "Ge", "Ge", "Ge", "Ge", "Ge", "W", "W", "W", "W", "W", "W", "Ge", "Ge", "Ge", "Ge", "Ge", "Ge", "Ge", "Ge", "Ge", "Ge", "Ge", "Ge", "W", "W", "W", "W", "W", "W", "Ge", "Ge", "Ge", "Ge", "Ge", "Ge", "Ge", "Ge", "Ge", "Ge", "Ge", "Ge", "W", "W", "W", "W", "W", "W", "Ge", "Ge", "Ge", "Ge", "Ge", "Ge"], "cartesian_positions_angstrom": [[1.608, 3.518, -15.069], [4.846, 3.518, -15.069], [1.609, 0.024, -15.055], [4.847, 0.024, -15.055], [1.606, 6.939, -14.821], [4.845, 6.939, -14.821], [3.226, 1.768, -13.831], [6.464, 1.768, -13.831], [3.226, 8.806, -13.745], [6.464, 8.806, -13.745], [3.222, 5.116, -13.704], [6.46, 5.116, -13.704], [1.613, 0.16, -12.404], [4.852, 0.16, -12.404], [1.605, 3.355, -12.402], [4.844, 3.355, -12.402], [1.616, 7.517, -12.036], [4.854, 7.517, -12.036], [4.856, 5.383, -10.501], [1.618, 5.383, -10.502], [4.853, 3.301, -10.453], [1.614, 3.301, -10.453], [1.619, 8.353, -10.184], [4.858, 8.353, -10.184], [1.615, 10.383, -10.055], [4.854, 10.383, -10.055], [3.237, 5.77, -9.413], [6.476, 5.77, -9.413], [3.233, 2.625, -9.442], [6.472, 2.625, -9.442], [3.238, 7.737, -9.227], [3.235, 0.645, -9.212], [-0.004, 0.645, -9.212], [6.476, 7.737, -9.227], [3.237, 3.211, -7.569], [6.476, 3.211, -7.569], [3.238, 5.185, -7.503], [-0.001, 5.185, -7.503], [6.477, 8.455, -7.429], [3.238, 8.455, -7.429], [-0.003, 10.439, -7.342], [3.236, 10.439, -7.342], [1.618, 5.822, -6.574], [4.857, 5.822, -6.574], [1.618, 2.621, -6.57], [4.856, 2.621, -6.57], [4.856, 0.643, -6.49], [1.617, 0.643, -6.49], [1.619, 7.798, -6.496], [4.858, 7.798, -6.496], [4.858, -0.0, -4.626], [4.858, 8.472, -4.668], [4.858, 5.225, -4.666], [4.858, 3.245, -4.706], [1.619, -0.0, -4.626], [1.62, 8.472, -4.668], [1.619, 5.225, -4.666], [1.619, 3.245, -4.706], [3.239, 7.846, -3.74], [3.239, 5.866, -3.74], [3.239, 2.62, -3.74], [3.239, 0.64, -3.74], [6.478, 7.846, -3.74], [6.478, 5.866, -3.74], [6.478, 2.62, -3.74], [6.478, 0.64, -3.74], [6.478, 0.008, -1.87], [6.478, 8.479, -1.87], [6.478, 5.233, -1.87], [6.478, 3.253, -1.87], [3.239, 0.008, -1.87], [3.239, 8.479, -1.87], [3.239, 5.233, -1.87], [3.239, 3.253, -1.87], [4.858, 7.846, -0.935], [4.858, 5.866, -0.935], [4.858, 2.62, -0.935], [4.858, 0.64, -0.935], [1.619, 7.846, -0.935], [1.619, 5.866, -0.935], [1.619, 2.62, -0.935], [1.619, 0.64, -0.935], [1.619, 0.008, 0.935], [1.619, 8.479, 0.935], [1.619, 5.233, 0.935], [1.619, 3.253, 0.935], [4.858, 0.008, 0.935], [4.858, 8.479, 0.935], [4.858, 5.233, 0.935], [4.858, 3.253, 0.935], [6.478, 7.846, 1.87], [6.478, 5.866, 1.87], [6.478, 2.62, 1.87], [6.478, 0.64, 1.87], [3.239, 7.846, 1.87], [3.239, 5.866, 1.87], [3.239, 2.62, 1.87], [3.239, 0.64, 1.87], [3.239, 0.008, 3.74], [3.239, 8.479, 3.74], [3.239, 5.233, 3.74], [3.239, 3.253, 3.74], [6.478, 0.008, 3.74], [6.478, 8.479, 3.74], [6.478, 5.233, 3.74], [6.478, 3.253, 3.74], [1.62, 7.841, 4.628], [1.619, 5.862, 4.665], [1.62, 2.615, 4.668], [1.619, 0.634, 4.705], [4.858, 7.841, 4.627], [4.858, 5.862, 4.665], [4.858, 2.615, 4.667], [4.858, 0.634, 4.705], [1.619, 5.192, 6.495], [4.858, 5.192, 6.495], [1.621, 8.49, 6.489], [4.86, 8.49, 6.489], [1.619, 10.468, 6.572], [4.858, 10.468, 6.572], [4.859, 3.217, 6.574], [1.62, 3.217, 6.574], [0.002, 7.836, 7.342], [3.24, 7.836, 7.342], [3.239, 5.852, 7.425], [6.477, 5.852, 7.425], [0.001, 2.584, 7.508], [3.24, 2.584, 7.508], [3.239, 0.61, 7.57], [6.478, 0.61, 7.57], [3.238, 5.132, 9.224], [6.477, 5.132, 9.224], [0.002, 8.504, 9.209], [3.241, 8.503, 9.209], [3.24, 10.484, 9.444], [6.479, 10.484, 9.444], [6.477, 3.165, 9.417], [3.238, 3.165, 9.417], [4.86, 7.789, 10.044], [1.621, 7.789, 10.044], [4.858, 5.76, 10.171], [1.619, 5.76, 10.171], [1.621, 0.7, 10.462], [4.86, 0.7, 10.462], [1.619, 2.79, 10.517], [4.858, 2.789, 10.516], [4.86, 4.92, 12.02], [1.621, 4.92, 12.019], [4.863, 0.731, 12.404], [1.624, 0.731, 12.404], [4.868, 7.989, 12.397], [1.63, 7.989, 12.397], [3.247, 2.481, 13.708], [6.486, 2.481, 13.708], [6.479, 6.188, 13.742], [3.241, 6.188, 13.742], [3.243, 9.591, 13.83], [6.482, 9.591, 13.83], [4.864, 4.314, 14.809], [1.625, 4.314, 14.809], [4.863, 7.85, 15.057], [1.624, 7.85, 15.057], [4.864, 0.886, 15.073], [1.626, 0.886, 15.073], [6.484, 9.572, 16.464], [6.484, 6.053, 16.4], [6.484, 2.645, 16.389], [3.245, 9.572, 16.464], [3.245, 6.053, 16.4], [3.245, 2.645, 16.389], [4.86, 0.88, 17.767], [4.86, 7.82, 17.784], [4.86, 4.35, 17.733], [1.621, 0.88, 17.767], [1.622, 7.82, 17.784], [1.621, 4.35, 17.733], [6.482, 9.569, 19.089], [6.482, 6.089, 19.079], [6.482, 2.614, 19.059], [3.243, 9.569, 19.089], [3.244, 6.089, 19.079], [3.243, 2.614, 19.059], [4.863, 0.87, 20.481], [4.863, 7.825, 20.51], [4.863, 4.351, 20.49], [1.624, 0.87, 20.481], [1.624, 7.825, 20.51], [1.624, 4.351, 20.49], [3.239, 2.626, 21.793], [3.24, 9.569, 21.793], [3.24, 6.079, 21.838], [6.478, 2.626, 21.793], [6.478, 9.569, 21.793], [6.479, 6.079, 21.838], [4.862, 0.868, 23.106], [4.863, 7.79, 23.172], [4.862, 4.379, 23.174], [1.624, 0.868, 23.106], [1.625, 7.79, 23.172], [1.623, 4.379, 23.174]]}, "structure_relaxed_in_r2scan": {"lattice_angstrom": [[6.478, 0.0, 0.0], [0.0, 10.451, 0.0], [1.63, -0.834, 39.651]], "species": ["Ge", "Ge", "Ge", "Ge", "Ge", "Ge", "W", "W", "W", "W", "W", "W", "Ge", "Ge", "Ge", "Ge", "Ge", "Ge", "Zn", "Zn", "O", "O", "O", "O", "Zn", "Zn", "O", "O", "Zn", "Zn", "Zn", "O", "O", "Zn", "O", "O", "Zn", "Zn", "O", "O", "Zn", "Zn", "O", "O", "Zn", "Zn", "O", "O", "Zn", "Zn", "Zn", "O", "Zn", "O", "Zn", "O", "Zn", "O", "Zn", "O", "Zn", "O", "Zn", "O", "Zn", "O", "Zn", "O", "Zn", "O", "Zn", "O", "Zn", "O", "Zn", "O", "Zn", "O", "Zn", "O", "Zn", "O", "Zn", "O", "Zn", "O", "Zn", "O", "Zn", "O", "Zn", "O", "Zn", "O", "Zn", "O", "Zn", "O", "Zn", "O", "Zn", "O", "Zn", "O", "Zn", "O", "Zn", "O", "Zn", "O", "Zn", "O", "Zn", "O", "Zn", "Zn", "O", "O", "Zn", "Zn", "O", "O", "Zn", "Zn", "O", "O", "Zn", "Zn", "O", "O", "Zn", "Zn", "O", "O", "Zn", "Zn", "O", "O", "Zn", "Zn", "O", "O", "O", "O", "Zn", "Zn", "Ge", "Ge", "Ge", "Ge", "Ge", "Ge", "W", "W", "W", "W", "W", "W", "Ge", "Ge", "Ge", "Ge", "Ge", "Ge", "Ge", "Ge", "Ge", "Ge", "Ge", "Ge", "W", "W", "W", "W", "W", "W", "Ge", "Ge", "Ge", "Ge", "Ge", "Ge", "Ge", "Ge", "Ge", "Ge", "Ge", "Ge", "W", "W", "W", "W", "W", "W", "Ge", "Ge", "Ge", "Ge", "Ge", "Ge"], "cartesian_positions_angstrom": [[1.612, 3.451, -15.117], [4.851, 3.451, -15.117], [1.612, -0.061, -15.066], [4.851, -0.061, -15.066], [1.612, 6.881, -14.802], [4.851, 6.881, -14.802], [3.231, 1.694, -13.842], [6.47, 1.694, -13.842], [3.232, 8.748, -13.735], [6.471, 8.748, -13.735], [3.231, 5.038, -13.771], [6.47, 5.038, -13.771], [1.612, 0.066, -12.415], [4.851, 0.066, -12.415], [1.612, 3.324, -12.46], [4.851, 3.324, -12.46], [1.614, 7.58, -11.96], [4.853, 7.58, -11.96], [4.853, 5.458, -10.515], [1.614, 5.458, -10.515], [4.853, 3.369, -10.514], [1.614, 3.369, -10.514], [1.615, 8.414, -10.121], [4.854, 8.414, -10.121], [1.615, 10.454, -10.078], [4.854, 10.454, -10.078], [3.234, 5.796, -9.388], [6.473, 5.796, -9.388], [3.234, 2.688, -9.493], [6.472, 2.688, -9.493], [3.235, 7.769, -9.219], [3.234, 0.722, -9.209], [-0.005, 0.722, -9.209], [6.473, 7.769, -9.219], [3.236, 3.239, -7.582], [6.475, 3.239, -7.582], [3.236, 5.21, -7.512], [-0.002, 5.21, -7.512], [6.475, 8.486, -7.401], [3.236, 8.486, -7.401], [-0.002, 10.474, -7.379], [3.236, 10.474, -7.379], [1.617, 5.843, -6.559], [4.856, 5.843, -6.559], [1.617, 2.635, -6.597], [4.856, 2.635, -6.597], [4.856, 0.661, -6.486], [1.617, 0.661, -6.486], [1.617, 7.82, -6.499], [4.856, 7.82, -6.499], [4.858, 0.006, -4.643], [4.858, 8.478, -4.65], [4.858, 5.225, -4.678], [4.858, 3.246, -4.705], [1.619, 0.006, -4.643], [1.619, 8.478, -4.65], [1.619, 5.225, -4.678], [1.619, 3.246, -4.705], [3.239, 7.846, -3.74], [3.239, 5.866, -3.74], [3.239, 2.62, -3.74], [3.239, 0.64, -3.74], [6.478, 7.846, -3.74], [6.478, 5.866, -3.74], [6.478, 2.62, -3.74], [6.478, 0.64, -3.74], [6.478, 0.008, -1.87], [6.478, 8.479, -1.87], [6.478, 5.233, -1.87], [6.478, 3.253, -1.87], [3.239, 0.008, -1.87], [3.239, 8.479, -1.87], [3.239, 5.233, -1.87], [3.239, 3.253, -1.87], [4.858, 7.846, -0.935], [4.858, 5.866, -0.935], [4.858, 2.62, -0.935], [4.858, 0.64, -0.935], [1.619, 7.846, -0.935], [1.619, 5.866, -0.935], [1.619, 2.62, -0.935], [1.619, 0.64, -0.935], [1.619, 0.008, 0.935], [1.619, 8.479, 0.935], [1.619, 5.233, 0.935], [1.619, 3.253, 0.935], [4.858, 0.008, 0.935], [4.858, 8.479, 0.935], [4.858, 5.233, 0.935], [4.858, 3.253, 0.935], [6.478, 7.846, 1.87], [6.478, 5.866, 1.87], [6.478, 2.62, 1.87], [6.478, 0.64, 1.87], [3.239, 7.846, 1.87], [3.239, 5.866, 1.87], [3.239, 2.62, 1.87], [3.239, 0.64, 1.87], [3.239, 0.008, 3.74], [3.239, 8.479, 3.74], [3.239, 5.233, 3.74], [3.239, 3.253, 3.74], [6.478, 0.008, 3.74], [6.478, 8.479, 3.74], [6.478, 5.233, 3.74], [6.478, 3.253, 3.74], [1.619, 7.845, 4.64], [1.619, 5.867, 4.647], [1.619, 2.614, 4.677], [1.619, 0.635, 4.702], [4.858, 7.845, 4.64], [4.858, 5.867, 4.647], [4.858, 2.614, 4.677], [4.858, 0.635, 4.702], [1.62, 5.212, 6.496], [4.859, 5.212, 6.496], [1.62, 8.505, 6.48], [4.859, 8.505, 6.48], [1.62, 10.478, 6.593], [4.859, 10.478, 6.593], [4.859, 3.235, 6.558], [1.62, 3.235, 6.558], [0.001, 7.866, 7.371], [3.24, 7.866, 7.371], [3.239, 5.88, 7.395], [6.478, 5.88, 7.395], [0.001, 2.604, 7.512], [3.239, 2.604, 7.512], [3.24, 0.634, 7.574], [6.478, 0.634, 7.574], [3.24, 5.167, 9.214], [6.479, 5.167, 9.214], [0.001, 8.57, 9.198], [3.24, 8.57, 9.198], [3.24, 10.535, 9.484], [6.479, 10.535, 9.484], [6.479, 3.196, 9.387], [3.24, 3.196, 9.387], [4.859, 7.854, 10.066], [1.62, 7.854, 10.066], [4.859, 5.814, 10.114], [1.621, 5.814, 10.114], [1.621, 0.768, 10.499], [4.86, 0.768, 10.499], [1.621, 2.859, 10.515], [4.86, 2.859, 10.515], [4.86, 4.989, 11.955], [1.622, 4.989, 11.955], [4.861, 0.727, 12.441], [1.622, 0.727, 12.441], [4.862, 7.936, 12.401], [1.623, 7.936, 12.401], [3.242, 2.447, 13.751], [6.481, 2.447, 13.751], [6.48, 6.172, 13.726], [3.242, 6.172, 13.726], [3.242, 9.555, 13.823], [6.481, 9.555, 13.823], [4.862, 4.297, 14.787], [1.623, 4.297, 14.787], [4.861, 7.806, 15.057], [1.622, 7.806, 15.057], [4.862, 0.867, 15.097], [1.623, 0.867, 15.096], [6.481, 9.551, 16.492], [6.481, 6.029, 16.422], [6.481, 2.616, 16.428], [3.242, 9.551, 16.492], [3.242, 6.029, 16.422], [3.242, 2.616, 16.428], [4.862, 0.842, 17.795], [4.862, 7.799, 17.792], [4.862, 4.335, 17.751], [1.623, 0.842, 17.795], [1.623, 7.799, 17.792], [1.623, 4.335, 17.751], [6.481, 9.544, 19.108], [6.481, 6.069, 19.089], [6.481, 2.584, 19.078], [3.242, 9.544, 19.108], [3.242, 6.069, 19.089], [3.242, 2.584, 19.078], [4.862, 0.846, 20.529], [4.862, 7.807, 20.564], [4.862, 4.322, 20.533], [1.623, 0.846, 20.529], [1.623, 7.807, 20.564], [1.623, 4.322, 20.533], [3.242, 2.596, 21.828], [3.242, 9.544, 21.854], [3.242, 6.07, 21.882], [6.481, 2.596, 21.828], [6.481, 9.544, 21.854], [6.481, 6.07, 21.882], [4.862, 0.845, 23.144], [4.862, 7.774, 23.218], [4.862, 4.365, 23.2], [1.623, 0.845, 23.144], [1.623, 7.774, 23.218], [1.623, 4.365, 23.2]]}}, {"contact_face": "(112)", "contact_strains_percent": [4.7, -2.7], "area_angstrom2": 67.7, "formula": "Ge42O64W18Zn64", "electron_barrier_eV": -0.05, "hole_barrier_eV": 2.55, "interface_energy_J_per_m2": 1.56, "rough_electron_barriers_at_the_semiconductors_upper_and_lower_faces_from_the_field_in_its_middle_eV": [-0.15, 0.05], "k_mesh": [4, 4, 1], "largest_force_eV_per_angstrom": 0.084, "relaxation_settled": true, "thickest_mixed_layer_angstrom": 0.0, "contact_atoms": 60, "contact_atoms_over_3.6_angstrom_from_the_semiconductors": 44, "structure_from_the_learned_potential": {"lattice_angstrom": [[-6.478, 0.0, 0.0], [-3.239, -10.451, 0.0], [-4.034, -4.879, 36.962]], "species": ["Ge", "Ge", "Ge", "Ge", "Ge", "Ge", "W", "W", "W", "Ge", "Ge", "Ge", "Ge", "Ge", "Ge", "Zn", "Zn", "Zn", "Zn", "O", "O", "O", "O", "O", "O", "O", "O", "Zn", "Zn", "Zn", "Zn", "Zn", "Zn", "O", "Zn", "O", "Zn", "O", "O", "O", "O", "O", "O", "Zn", "Zn", "Zn", "Zn", "Zn", "O", "Zn", "O", "Zn", "O", "Zn", "O", "Zn", "O", "Zn", "O", "Zn", "O", "Zn", "O", "Zn", "O", "Zn", "O", "Zn", "O", "Zn", "O", "Zn", "O", "Zn", "O", "Zn", "O", "Zn", "O", "Zn", "O", "Zn", "O", "Zn", "O", "Zn", "O", "Zn", "O", "Zn", "O", "Zn", "O", "Zn", "O", "Zn", "O", "Zn", "O", "Zn", "O", "Zn", "O", "Zn", "O", "Zn", "O", "Zn", "O", "Zn", "O", "Zn", "Zn", "Zn", "Zn", "O", "O", "O", "O", "O", "Zn", "O", "O", "Zn", "Zn", "O", "Zn", "Zn", "Zn", "Zn", "O", "Zn", "O", "O", "O", "O", "Zn", "O", "O", "O", "Zn", "Zn", "Zn", "Ge", "Ge", "Ge", "Ge", "Ge", "Ge", "W", "W", "W", "Ge", "Ge", "Ge", "Ge", "Ge", "Ge", "W", "W", "W", "Ge", "Ge", "Ge", "Ge", "Ge", "Ge", "W", "W", "W", "Ge", "Ge", "Ge", "Ge", "Ge", "Ge", "W", "W", "W", "Ge", "Ge", "Ge", "Ge", "Ge", "Ge", "W", "W", "W"], "cartesian_positions_angstrom": [[-8.115, -6.943, -14.808], [-4.897, -3.512, -14.789], [-1.622, -0.008, -14.678], [-7.277, -9.661, -14.06], [-0.857, -2.683, -14.023], [-4.106, -6.131, -13.933], [-3.226, -8.679, -13.553], [-3.36, -1.825, -13.548], [-6.534, -5.254, -13.398], [-2.472, -4.362, -12.762], [-5.714, -0.706, -12.748], [-5.516, -7.86, -12.659], [-7.948, -7.401, -12.127], [-4.877, -3.283, -11.973], [-1.683, -1.316, -11.682], [-4.792, -9.561, -10.578], [-4.936, -5.448, -10.431], [-1.588, -5.031, -10.375], [-4.851, -0.166, -10.286], [-8.065, -7.109, -10.27], [-1.601, -2.503, -10.281], [-4.873, -2.224, -10.242], [-4.863, -7.412, -10.126], [-6.509, -9.814, -9.458], [-3.158, -9.78, -9.405], [-3.301, -4.785, -9.411], [-6.452, -4.751, -9.32], [-3.259, -2.806, -9.258], [-3.147, -7.772, -9.253], [-6.461, -2.772, -9.216], [-6.544, -7.825, -9.209], [-3.222, -0.013, -7.551], [-6.484, 0.003, -7.53], [-3.24, -2.002, -7.503], [-3.252, -5.255, -7.462], [-6.477, -1.984, -7.463], [-6.483, -5.264, -7.407], [-3.214, -7.23, -7.405], [-6.496, -7.238, -7.384], [-8.084, -9.871, -6.583], [-4.862, -9.848, -6.584], [-1.639, -4.587, -6.553], [-4.856, -4.592, -6.543], [-1.626, -2.606, -6.516], [-4.853, -2.609, -6.512], [-4.848, -7.87, -6.505], [-8.101, -7.9, -6.46], [-1.622, -5.212, -4.661], [-8.097, -7.192, -4.649], [-4.856, -5.221, -4.655], [-4.857, -7.202, -4.669], [-8.096, -10.447, -4.671], [-4.857, -1.974, -4.672], [-4.859, -10.439, -4.674], [-1.62, -1.969, -4.675], [-3.239, -7.831, -3.74], [-3.239, -9.811, -3.74], [-6.478, -7.831, -3.74], [-6.478, -9.811, -3.74], [-6.478, -2.605, -3.74], [-6.478, -4.585, -3.74], [-3.239, -2.605, -3.74], [-3.239, -4.585, -3.74], [-6.478, -5.218, -1.87], [-6.478, -7.198, -1.87], [-3.239, -5.218, -1.87], [-3.239, -7.198, -1.87], [-6.478, -10.444, -1.87], [-3.239, -1.973, -1.87], [-3.239, -10.444, -1.87], [-6.478, -1.973, -1.87], [-8.097, -7.831, -0.935], [-8.097, -9.811, -0.935], [-4.858, -7.831, -0.935], [-4.858, -9.811, -0.935], [-4.858, -2.605, -0.935], [-4.858, -4.585, -0.935], [-1.619, -2.605, -0.935], [-1.619, -4.585, -0.935], [-4.858, -5.218, 0.935], [-4.858, -7.198, 0.935], [-1.619, -5.218, 0.935], [-8.097, -7.198, 0.935], [-4.858, -10.444, 0.935], [-1.619, -1.973, 0.935], [-8.097, -10.444, 0.935], [-4.858, -1.973, 0.935], [-6.478, -7.831, 1.87], [-6.478, -9.811, 1.87], [-3.239, -7.831, 1.87], [-3.239, -9.811, 1.87], [-3.239, -2.605, 1.87], [-3.239, -4.585, 1.87], [-6.478, -2.605, 1.87], [-6.478, -4.585, 1.87], [-3.239, -5.218, 3.74], [-3.239, -7.198, 3.74], [-6.478, -5.218, 3.74], [-6.478, -7.198, 3.74], [-3.239, -10.444, 3.74], [-6.478, -1.973, 3.74], [-6.478, -10.444, 3.74], [-3.239, -1.973, 3.74], [-4.857, -7.836, 4.642], [-4.862, -9.818, 4.684], [-8.098, -7.839, 4.624], [-8.095, -9.817, 4.671], [-1.623, -2.596, 4.678], [-1.62, -4.576, 4.677], [-4.855, -2.609, 4.663], [-4.857, -4.589, 4.685], [-4.85, -0.035, 6.499], [-1.643, -0.028, 6.52], [-8.102, -5.216, 6.518], [-4.844, -5.234, 6.527], [-8.087, -7.196, 6.493], [-4.85, -7.217, 6.533], [-4.845, -2.007, 6.573], [-1.638, -2.006, 6.601], [-3.238, -9.828, 7.411], [-6.49, -7.886, 7.369], [-6.495, -9.868, 7.501], [-6.472, -4.61, 7.465], [-3.208, -7.849, 7.391], [-6.469, -2.639, 7.472], [-3.235, -4.598, 7.502], [-3.256, -2.615, 7.561], [-6.46, -0.064, 9.205], [-6.48, -5.266, 9.284], [-3.3, -0.056, 9.352], [-6.516, -7.252, 9.242], [-3.189, -5.231, 9.335], [-3.139, -7.226, 9.282], [-6.42, -2.023, 9.383], [-3.312, -2.027, 9.517], [-4.84, -9.851, 10.16], [-4.844, -7.828, 10.063], [-1.574, -4.504, 10.237], [-8.171, -9.868, 10.276], [-4.863, -4.717, 10.32], [-8.059, -7.841, 10.326], [-1.588, -2.416, 10.336], [-4.956, -2.651, 10.609], [-4.803, -6.034, 11.774], [-5.262, 0.05, 12.154], [-1.39, -4.262, 12.15], [-4.454, -9.54, 12.074], [-7.236, -6.875, 12.618], [-3.782, -3.079, 12.897], [-6.317, -2.399, 13.385], [-3.067, -5.672, 13.577], [-6.496, -9.285, 13.568], [-2.11, -1.166, 13.599], [-8.896, -8.319, 14.127], [-5.556, -4.867, 14.097], [-4.818, -7.564, 14.659], [-4.762, -0.643, 14.791], [-1.541, -3.988, 14.864], [-7.219, -6.654, 15.443], [-4.01, -3.21, 15.522], [-3.997, -10.168, 15.502], [-6.407, -9.236, 16.133], [-3.166, -5.771, 16.151], [-6.41, -2.25, 16.083], [-8.893, -8.444, 16.803], [-5.635, -4.935, 16.82], [-2.424, -1.456, 16.716], [-4.824, -7.518, 17.469], [-1.579, -4.049, 17.5], [-4.823, -0.558, 17.503], [-4.014, -10.131, 18.124], [-7.242, -6.627, 18.122], [-3.991, -3.125, 18.16], [-6.473, -9.3, 18.837], [-3.232, -5.803, 18.848], [-6.476, -2.313, 18.839], [-8.894, -8.389, 19.502], [-5.65, -4.905, 19.52], [-2.408, -1.414, 19.488], [-4.826, -0.524, 20.206], [-4.838, -7.491, 20.17], [-1.575, -3.999, 20.2], [-4.055, -10.154, 20.893], [-7.307, -6.672, 20.831], [-4.067, -3.189, 20.846], [-6.474, -9.246, 21.513], [-3.252, -5.761, 21.515], [-6.472, -2.255, 21.515]]}, "structure_relaxed_in_r2scan": {"lattice_angstrom": [[-6.478, 0.0, 0.0], [-3.239, -10.451, 0.0], [-4.174, -4.927, 36.962]], "species": ["Ge", "Ge", "Ge", "Ge", "Ge", "Ge", "W", "W", "W", "Ge", "Ge", "Ge", "Ge", "Ge", "Ge", "Zn", "Zn", "Zn", "Zn", "O", "O", "O", "O", "O", "O", "O", "O", "Zn", "Zn", "Zn", "Zn", "Zn", "Zn", "O", "Zn", "O", "Zn", "O", "O", "O", "O", "O", "O", "Zn", "Zn", "Zn", "Zn", "Zn", "O", "Zn", "O", "Zn", "O", "Zn", "O", "Zn", "O", "Zn", "O", "Zn", "O", "Zn", "O", "Zn", "O", "Zn", "O", "Zn", "O", "Zn", "O", "Zn", "O", "Zn", "O", "Zn", "O", "Zn", "O", "Zn", "O", "Zn", "O", "Zn", "O", "Zn", "O", "Zn", "O", "Zn", "O", "Zn", "O", "Zn", "O", "Zn", "O", "Zn", "O", "Zn", "O", "Zn", "O", "Zn", "O", "Zn", "O", "Zn", "O", "Zn", "O", "Zn", "Zn", "Zn", "Zn", "O", "O", "O", "O", "O", "Zn", "O", "O", "Zn", "Zn", "O", "Zn", "Zn", "Zn", "Zn", "O", "Zn", "O", "O", "O", "O", "Zn", "O", "O", "O", "Zn", "Zn", "Zn", "Ge", "Ge", "Ge", "Ge", "Ge", "Ge", "W", "W", "W", "Ge", "Ge", "Ge", "Ge", "Ge", "Ge", "W", "W", "W", "Ge", "Ge", "Ge", "Ge", "Ge", "Ge", "W", "W", "W", "Ge", "Ge", "Ge", "Ge", "Ge", "Ge", "W", "W", "W", "Ge", "Ge", "Ge", "Ge", "Ge", "Ge", "W", "W", "W"], "cartesian_positions_angstrom": [[-8.038, -6.864, -14.802], [-4.816, -3.449, -14.809], [-1.532, 0.072, -14.66], [-7.222, -9.579, -14.02], [-0.804, -2.589, -13.933], [-4.061, -6.082, -13.83], [-3.169, -8.597, -13.578], [-3.309, -1.76, -13.567], [-6.466, -5.129, -13.377], [-2.473, -4.323, -12.772], [-5.71, -0.624, -12.728], [-5.476, -7.938, -12.65], [-7.89, -7.351, -12.136], [-4.943, -3.188, -12.058], [-1.759, -1.234, -11.624], [-4.813, -9.611, -10.452], [-4.962, -5.456, -10.459], [-1.601, -4.957, -10.433], [-4.863, -0.141, -10.331], [-8.05, -7.068, -10.286], [-1.635, -2.54, -10.289], [-4.901, -2.233, -10.286], [-4.866, -7.408, -10.089], [-6.579, -9.785, -9.396], [-3.129, -9.752, -9.362], [-3.329, -4.791, -9.424], [-6.465, -4.743, -9.327], [-3.299, -2.809, -9.293], [-3.128, -7.745, -9.291], [-6.481, -2.761, -9.25], [-6.559, -7.794, -9.213], [-3.246, -0.02, -7.547], [-6.481, 0.002, -7.531], [-3.259, -2.012, -7.511], [-3.261, -5.255, -7.499], [-6.485, -1.986, -7.47], [-6.493, -5.257, -7.44], [-3.212, -7.227, -7.406], [-6.504, -7.228, -7.363], [-8.095, -9.869, -6.547], [-4.87, -9.853, -6.58], [-1.65, -4.586, -6.557], [-4.863, -4.597, -6.542], [-1.638, -2.606, -6.54], [-4.866, -2.617, -6.527], [-4.848, -7.87, -6.527], [-8.108, -7.899, -6.465], [-1.623, -5.211, -4.681], [-8.098, -7.19, -4.638], [-4.856, -5.226, -4.671], [-4.856, -7.208, -4.666], [-8.096, -10.456, -4.67], [-4.858, -1.982, -4.668], [-4.859, -10.441, -4.688], [-1.621, -1.973, -4.676], [-3.239, -7.831, -3.74], [-3.239, -9.811, -3.74], [-6.478, -7.831, -3.74], [-6.478, -9.811, -3.74], [-6.478, -2.605, -3.74], [-6.478, -4.585, -3.74], [-3.239, -2.605, -3.74], [-3.239, -4.585, -3.74], [-6.478, -5.218, -1.87], [-6.478, -7.198, -1.87], [-3.239, -5.218, -1.87], [-3.239, -7.198, -1.87], [-6.478, -10.444, -1.87], [-3.239, -1.973, -1.87], [-3.239, -10.444, -1.87], [-6.478, -1.973, -1.87], [-8.097, -7.831, -0.935], [-8.097, -9.811, -0.935], [-4.858, -7.831, -0.935], [-4.858, -9.811, -0.935], [-4.858, -2.605, -0.935], [-4.858, -4.585, -0.935], [-1.619, -2.605, -0.935], [-1.619, -4.585, -0.935], [-4.858, -5.218, 0.935], [-4.858, -7.198, 0.935], [-1.619, -5.218, 0.935], [-8.097, -7.198, 0.935], [-4.858, -10.444, 0.935], [-1.619, -1.973, 0.935], [-8.097, -10.444, 0.935], [-4.858, -1.973, 0.935], [-6.478, -7.831, 1.87], [-6.478, -9.811, 1.87], [-3.239, -7.831, 1.87], [-3.239, -9.811, 1.87], [-3.239, -2.605, 1.87], [-3.239, -4.585, 1.87], [-6.478, -2.605, 1.87], [-6.478, -4.585, 1.87], [-3.239, -5.218, 3.74], [-3.239, -7.198, 3.74], [-6.478, -5.218, 3.74], [-6.478, -7.198, 3.74], [-3.239, -10.444, 3.74], [-6.478, -1.973, 3.74], [-6.478, -10.444, 3.74], [-3.239, -1.973, 3.74], [-4.857, -7.837, 4.66], [-4.863, -9.821, 4.678], [-8.097, -7.845, 4.631], [-8.094, -9.822, 4.664], [-1.624, -2.597, 4.697], [-1.62, -4.577, 4.669], [-4.854, -2.615, 4.68], [-4.856, -4.595, 4.681], [-4.839, -0.04, 6.51], [-1.642, -0.028, 6.536], [-8.095, -5.215, 6.531], [-4.83, -5.233, 6.548], [-8.075, -7.194, 6.474], [-4.84, -7.217, 6.532], [-4.832, -2.011, 6.568], [-1.636, -2.007, 6.6], [-3.23, -9.827, 7.393], [-6.488, -7.888, 7.385], [-6.492, -9.87, 7.508], [-6.464, -4.608, 7.46], [-3.189, -7.847, 7.405], [-6.46, -2.638, 7.492], [-3.221, -4.592, 7.509], [-3.251, -2.611, 7.606], [-6.441, -0.047, 9.21], [-6.46, -5.254, 9.303], [-3.296, -0.051, 9.395], [-6.504, -7.235, 9.224], [-3.157, -5.228, 9.368], [-3.083, -7.22, 9.26], [-6.393, -2.004, 9.364], [-3.286, -2.021, 9.532], [-4.824, -9.828, 10.134], [-4.816, -7.806, 10.064], [-1.548, -4.474, 10.262], [-8.169, -9.837, 10.279], [-4.839, -4.711, 10.301], [-8.021, -7.825, 10.345], [-1.548, -2.401, 10.356], [-4.983, -2.688, 10.657], [-4.726, -6.097, 11.743], [-5.285, 0.089, 12.166], [-1.354, -4.251, 12.178], [-4.486, -9.526, 12.06], [-7.196, -6.834, 12.616], [-3.771, -3.029, 12.902], [-6.316, -2.41, 13.36], [-3.07, -5.665, 13.598], [-6.497, -9.281, 13.563], [-2.123, -1.184, 13.579], [-8.89, -8.304, 14.097], [-5.549, -4.866, 14.035], [-4.836, -7.584, 14.636], [-4.784, -0.646, 14.77], [-1.562, -3.97, 14.852], [-7.211, -6.646, 15.409], [-4.013, -3.203, 15.516], [-3.984, -10.182, 15.489], [-6.41, -9.238, 16.118], [-3.172, -5.783, 16.151], [-6.421, -2.258, 16.078], [-8.907, -8.426, 16.787], [-5.656, -4.93, 16.797], [-2.448, -1.43, 16.713], [-4.848, -7.517, 17.488], [-1.591, -4.07, 17.511], [-4.845, -0.537, 17.523], [-4.035, -10.115, 18.116], [-7.261, -6.621, 18.122], [-4.008, -3.112, 18.143], [-6.526, -9.288, 18.841], [-3.28, -5.787, 18.856], [-6.514, -2.3, 18.835], [-8.947, -8.355, 19.479], [-5.7, -4.881, 19.5], [-2.447, -1.409, 19.448], [-4.862, -0.515, 20.227], [-4.886, -7.483, 20.186], [-1.624, -3.983, 20.215], [-4.113, -10.124, 20.894], [-7.362, -6.632, 20.835], [-4.128, -3.155, 20.85], [-6.536, -9.243, 21.52], [-3.321, -5.746, 21.522], [-6.56, -2.207, 21.524]]}}, {"contact_face": "(103)", "contact_strains_percent": [4.8, 0.5], "area_angstrom2": 67.7, "formula": "Ge44O64W16Zn64", "electron_barrier_eV": 0.01, "hole_barrier_eV": 2.49, "interface_energy_J_per_m2": 1.66, "k_mesh": [4, 4, 1], "largest_force_eV_per_angstrom": 0.078, "relaxation_settled": true, "thickest_mixed_layer_angstrom": 0.0, "contact_atoms": 60, "contact_atoms_over_3.6_angstrom_from_the_semiconductors": 45, "structure_from_the_learned_potential": {"lattice_angstrom": [[6.478, 5.226, 0.0], [-6.478, 5.226, 0.0], [2.488, 2.933, 37.768]], "species": ["W", "W", "Ge", "Ge", "Ge", "W", "Ge", "Ge", "Ge", "Ge", "Ge", "W", "Ge", "Ge", "Ge", "Ge", "Ge", "O", "Zn", "Zn", "Zn", "Zn", "O", "O", "O", "Zn", "O", "O", "O", "Zn", "Zn", "O", "Zn", "O", "Zn", "Zn", "O", "Zn", "O", "Zn", "O", "O", "O", "O", "O", "Zn", "Zn", "Zn", "Zn", "Zn", "O", "Zn", "O", "Zn", "O", "Zn", "O", "Zn", "O", "Zn", "O", "Zn", "O", "Zn", "O", "Zn", "O", "Zn", "O", "Zn", "O", "Zn", "O", "Zn", "O", "Zn", "O", "Zn", "O", "Zn", "O", "Zn", "O", "Zn", "O", "Zn", "O", "Zn", "O", "Zn", "O", "Zn", "O", "Zn", "O", "Zn", "O", "Zn", "O", "Zn", "O", "Zn", "O", "Zn", "O", "Zn", "O", "Zn", "O", "Zn", "O", "Zn", "O", "Zn", "Zn", "Zn", "Zn", "O", "O", "O", "O", "Zn", "O", "O", "Zn", "Zn", "O", "O", "Zn", "Zn", "Zn", "O", "O", "Zn", "O", "O", "Zn", "Zn", "O", "O", "Zn", "Zn", "O", "Zn", "O", "Ge", "Ge", "Ge", "Ge", "Ge", "Ge", "Ge", "Ge", "W", "Ge", "Ge", "Ge", "Ge", "Ge", "W", "W", "Ge", "Ge", "Ge", "W", "W", "W", "Ge", "Ge", "Ge", "Ge", "Ge", "Ge", "W", "W", "W", "Ge", "Ge", "Ge", "Ge", "Ge", "Ge", "W", "W", "W", "Ge", "Ge", "Ge"], "cartesian_positions_angstrom": [[-4.464, 5.527, -15.016], [1.978, 7.23, -14.914], [-2.324, 3.737, -14.887], [-0.072, 2.032, -14.838], [-0.112, 5.51, -14.823], [1.967, 3.847, -14.787], [-2.49, 7.299, -14.694], [-0.007, 9.074, -14.712], [4.05, 5.417, -14.286], [1.468, 5.762, -12.81], [-3.744, 3.225, -12.812], [-0.306, 0.485, -12.794], [-1.224, 6.322, -12.571], [-4.046, 5.657, -12.519], [1.308, 2.708, -12.438], [-0.791, 8.64, -11.928], [-1.662, 2.339, -11.901], [1.599, 3.247, -10.535], [1.612, 5.301, -10.366], [-1.669, 5.264, -10.339], [4.893, 5.408, -10.331], [-4.99, 5.118, -10.273], [-1.58, 3.228, -10.247], [-1.567, 8.544, -10.18], [1.563, 8.397, -10.191], [-3.272, 7.804, -9.454], [3.234, 5.828, -9.373], [-3.286, 5.829, -9.371], [-0.015, 5.774, -9.346], [0.11, 2.624, -9.307], [3.158, 7.821, -9.288], [0.018, 0.667, -9.23], [0.035, 7.748, -9.204], [3.213, 3.209, -7.576], [3.242, 5.19, -7.48], [-3.249, 5.223, -7.474], [0.022, 3.242, -7.479], [-0.005, 5.216, -7.431], [-3.221, 3.238, -7.459], [-0.002, 10.422, -7.391], [-0.01, 8.446, -7.398], [1.633, 5.844, -6.555], [-1.632, 5.849, -6.549], [4.834, 5.843, -6.537], [-4.847, 5.85, -6.524], [-1.671, 7.83, -6.536], [1.638, 2.599, -6.532], [-1.602, 2.598, -6.53], [1.64, 7.826, -6.502], [1.621, 5.232, -4.659], [1.622, 3.251, -4.688], [-1.622, 5.23, -4.659], [-1.615, 3.249, -4.682], [4.855, 5.227, -4.65], [-1.628, 8.472, -4.685], [-4.856, 5.229, -4.645], [1.621, 8.477, -4.663], [0.0, 2.62, -3.74], [0.0, 0.64, -3.74], [-3.239, 2.62, -3.74], [3.239, 5.866, -3.74], [3.239, 2.62, -3.74], [-3.239, 5.866, -3.74], [0.0, 7.846, -3.74], [0.0, 5.866, -3.74], [3.239, 5.233, -1.87], [3.239, 3.253, -1.87], [0.0, 5.233, -1.87], [0.0, 3.253, -1.87], [0.0, 0.008, -1.87], [0.0, 8.479, -1.87], [-3.239, 5.233, -1.87], [-3.239, 3.253, -1.87], [1.619, 2.62, -0.935], [-4.858, 5.866, -0.935], [-1.619, 2.62, -0.935], [4.858, 5.866, -0.935], [-1.619, 7.846, -0.935], [-1.619, 5.866, -0.935], [1.619, 7.846, -0.935], [1.619, 5.866, -0.935], [4.858, 5.233, 0.935], [-1.619, 8.479, 0.935], [1.619, 5.233, 0.935], [1.619, 3.253, 0.935], [-4.858, 5.233, 0.935], [1.619, 8.479, 0.935], [-1.619, 5.233, 0.935], [-1.619, 3.253, 0.935], [3.239, 2.62, 1.87], [-3.239, 5.866, 1.87], [0.0, 2.62, 1.87], [0.0, 0.64, 1.87], [0.0, 7.846, 1.87], [0.0, 5.866, 1.87], [-3.239, 2.62, 1.87], [3.239, 5.866, 1.87], [0.0, 0.008, 3.74], [0.0, 8.479, 3.74], [3.239, 5.233, 3.74], [3.239, 3.253, 3.74], [-3.239, 5.233, 3.74], [-3.239, 3.253, 3.74], [0.0, 5.233, 3.74], [0.0, 3.253, 3.74], [-1.617, 7.852, 4.656], [-1.619, 5.871, 4.669], [1.619, 2.615, 4.65], [-4.858, 5.862, 4.67], [1.619, 7.849, 4.665], [1.62, 5.868, 4.668], [-1.623, 2.61, 4.65], [4.858, 5.856, 4.699], [1.632, 5.216, 6.51], [-4.856, 5.212, 6.514], [-1.606, 5.219, 6.51], [4.858, 5.24, 6.573], [-1.608, 8.482, 6.537], [-1.644, 3.24, 6.534], [1.602, 3.235, 6.534], [1.627, 8.459, 6.558], [-3.232, 7.86, 7.416], [-3.231, 5.874, 7.438], [0.014, 5.87, 7.444], [-0.031, 2.577, 7.417], [-0.003, 7.853, 7.466], [0.037, 0.604, 7.5], [3.21, 5.823, 7.512], [3.241, 7.794, 7.472], [-3.205, 5.17, 9.228], [0.092, 5.214, 9.258], [3.215, 3.242, 9.313], [-0.047, 3.246, 9.291], [-0.02, 10.439, 9.389], [-0.047, 8.454, 9.371], [-3.246, 3.218, 9.357], [3.248, 5.248, 9.421], [1.573, 2.51, 10.057], [4.876, 5.904, 10.15], [-1.566, 5.901, 10.152], [1.6, 7.952, 10.3], [-1.67, 7.919, 10.336], [-4.761, 5.717, 10.359], [-1.625, 2.584, 10.386], [1.577, 5.938, 10.402], [-1.571, 4.945, 11.826], [-4.037, 5.8, 12.24], [1.058, 5.536, 12.28], [1.516, 3.087, 12.403], [1.5, 8.479, 12.751], [-2.327, 8.39, 12.841], [-2.198, 1.691, 12.834], [-0.176, 1.52, 14.49], [1.863, 6.725, 14.627], [3.859, 5.022, 14.597], [-2.601, 6.644, 14.648], [-2.524, 3.4, 14.604], [-0.323, 8.489, 14.612], [-0.266, 4.962, 14.668], [-4.648, 4.989, 14.728], [1.843, 3.253, 14.846], [1.381, 8.455, 16.698], [1.333, 1.508, 16.744], [1.379, 5.012, 16.743], [-0.756, 3.251, 16.747], [-0.741, 6.721, 16.678], [5.728, 4.992, 16.671], [3.621, 3.231, 16.742], [3.631, 6.77, 16.695], [-2.91, 4.99, 16.796], [-1.189, 8.494, 18.756], [-1.189, 1.518, 18.786], [-1.177, 4.97, 18.783], [-3.329, 3.248, 18.804], [-3.324, 6.731, 18.805], [3.163, 5.016, 18.792], [1.03, 3.238, 18.846], [1.006, 6.74, 18.841], [-5.469, 5.004, 18.853], [2.639, 3.231, 20.907], [2.763, 6.738, 20.84], [-3.763, 4.986, 20.883], [0.59, 8.476, 20.892], [0.574, 1.472, 20.934], [0.586, 5.026, 20.856], [-1.441, 3.237, 20.956], [-1.546, 6.724, 20.86], [4.937, 4.997, 20.883]]}, "structure_relaxed_in_r2scan": {"lattice_angstrom": [[6.478, 5.226, 0.0], [-6.478, 5.226, 0.0], [2.621, 2.866, 37.825]], "species": ["W", "W", "Ge", "Ge", "Ge", "W", "Ge", "Ge", "Ge", "Ge", "Ge", "W", "Ge", "Ge", "Ge", "Ge", "Ge", "O", "Zn", "Zn", "Zn", "Zn", "O", "O", "O", "Zn", "O", "O", "O", "Zn", "Zn", "O", "Zn", "O", "Zn", "Zn", "O", "Zn", "O", "Zn", "O", "O", "O", "O", "O", "Zn", "Zn", "Zn", "Zn", "Zn", "O", "Zn", "O", "Zn", "O", "Zn", "O", "Zn", "O", "Zn", "O", "Zn", "O", "Zn", "O", "Zn", "O", "Zn", "O", "Zn", "O", "Zn", "O", "Zn", "O", "Zn", "O", "Zn", "O", "Zn", "O", "Zn", "O", "Zn", "O", "Zn", "O", "Zn", "O", "Zn", "O", "Zn", "O", "Zn", "O", "Zn", "O", "Zn", "O", "Zn", "O", "Zn", "O", "Zn", "O", "Zn", "O", "Zn", "O", "Zn", "O", "Zn", "O", "Zn", "Zn", "Zn", "Zn", "O", "O", "O", "O", "Zn", "O", "O", "Zn", "Zn", "O", "O", "Zn", "Zn", "Zn", "O", "O", "Zn", "O", "O", "Zn", "Zn", "O", "O", "Zn", "Zn", "O", "Zn", "O", "Ge", "Ge", "Ge", "Ge", "Ge", "Ge", "Ge", "Ge", "W", "Ge", "Ge", "Ge", "Ge", "Ge", "W", "W", "Ge", "Ge", "Ge", "W", "W", "W", "Ge", "Ge", "Ge", "Ge", "Ge", "Ge", "W", "W", "W", "Ge", "Ge", "Ge", "Ge", "Ge", "Ge", "W", "W", "W", "Ge", "Ge", "Ge"], "cartesian_positions_angstrom": [[-4.544, 5.63, -15.065], [1.922, 7.3, -14.928], [-2.378, 3.801, -14.89], [-0.141, 2.106, -14.801], [-0.188, 5.55, -14.687], [1.887, 3.864, -14.797], [-2.562, 7.37, -14.728], [-0.021, 9.111, -14.695], [4.056, 5.457, -14.438], [1.76, 5.716, -12.878], [-3.742, 3.225, -12.807], [-0.354, 0.488, -12.775], [-1.39, 6.306, -12.562], [-4.145, 5.636, -12.554], [1.362, 2.708, -12.413], [-0.956, 8.646, -12.0], [-1.687, 2.3, -11.882], [1.61, 3.279, -10.526], [1.66, 5.349, -10.423], [-1.629, 5.267, -10.326], [4.949, 5.416, -10.292], [-4.98, 5.129, -10.262], [-1.563, 3.246, -10.252], [-1.574, 8.576, -10.176], [1.61, 8.424, -10.146], [-3.262, 7.818, -9.466], [3.258, 5.846, -9.362], [-3.261, 5.844, -9.372], [0.032, 5.795, -9.367], [0.122, 2.641, -9.325], [3.198, 7.835, -9.281], [0.062, 0.694, -9.178], [0.04, 7.779, -9.256], [3.218, 3.213, -7.57], [3.25, 5.196, -7.497], [-3.239, 5.234, -7.492], [0.03, 3.258, -7.476], [0.016, 5.232, -7.466], [-3.204, 3.251, -7.437], [0.013, 10.417, -7.382], [-0.003, 8.442, -7.407], [1.644, 5.851, -6.548], [-1.614, 5.854, -6.554], [4.841, 5.846, -6.525], [-4.828, 5.854, -6.507], [-1.661, 7.832, -6.551], [1.641, 2.601, -6.541], [-1.585, 2.6, -6.535], [1.647, 7.831, -6.518], [1.621, 5.232, -4.672], [1.623, 3.251, -4.681], [-1.62, 5.232, -4.677], [-1.614, 3.251, -4.673], [4.854, 5.224, -4.658], [-1.628, 8.469, -4.682], [-4.853, 5.224, -4.65], [1.621, 8.473, -4.659], [0.0, 2.62, -3.74], [0.0, 0.64, -3.74], [-3.239, 2.62, -3.74], [3.239, 5.866, -3.74], [3.239, 2.62, -3.74], [-3.239, 5.866, -3.74], [0.0, 7.846, -3.74], [0.0, 5.866, -3.74], [3.239, 5.233, -1.87], [3.239, 3.253, -1.87], [0.0, 5.233, -1.87], [0.0, 3.253, -1.87], [0.0, 0.008, -1.87], [0.0, 8.479, -1.87], [-3.239, 5.233, -1.87], [-3.239, 3.253, -1.87], [1.619, 2.62, -0.935], [-4.858, 5.866, -0.935], [-1.619, 2.62, -0.935], [4.858, 5.866, -0.935], [-1.619, 7.846, -0.935], [-1.619, 5.866, -0.935], [1.619, 7.846, -0.935], [1.619, 5.866, -0.935], [4.858, 5.233, 0.935], [-1.619, 8.479, 0.935], [1.619, 5.233, 0.935], [1.619, 3.253, 0.935], [-4.858, 5.233, 0.935], [1.619, 8.479, 0.935], [-1.619, 5.233, 0.935], [-1.619, 3.253, 0.935], [3.239, 2.62, 1.87], [-3.239, 5.866, 1.87], [0.0, 2.62, 1.87], [0.0, 0.64, 1.87], [0.0, 7.846, 1.87], [0.0, 5.866, 1.87], [-3.239, 2.62, 1.87], [3.239, 5.866, 1.87], [0.0, 0.008, 3.74], [0.0, 8.479, 3.74], [3.239, 5.233, 3.74], [3.239, 3.253, 3.74], [-3.239, 5.233, 3.74], [-3.239, 3.253, 3.74], [0.0, 5.233, 3.74], [0.0, 3.253, 3.74], [-1.617, 7.855, 4.671], [-1.618, 5.874, 4.658], [1.619, 2.615, 4.657], [-4.858, 5.864, 4.656], [1.618, 7.85, 4.676], [1.62, 5.872, 4.654], [-1.623, 2.609, 4.66], [4.858, 5.857, 4.692], [1.626, 5.224, 6.508], [-4.857, 5.219, 6.513], [-1.608, 5.227, 6.512], [4.857, 5.25, 6.584], [-1.614, 8.493, 6.536], [-1.651, 3.249, 6.529], [1.597, 3.247, 6.522], [1.616, 8.47, 6.552], [-3.241, 7.88, 7.434], [-3.233, 5.895, 7.413], [0.011, 5.888, 7.426], [-0.034, 2.587, 7.425], [-0.01, 7.87, 7.49], [0.04, 0.618, 7.482], [3.202, 5.838, 7.49], [3.23, 7.805, 7.485], [-3.213, 5.202, 9.217], [0.078, 5.25, 9.255], [3.184, 3.279, 9.311], [-0.042, 3.281, 9.268], [-0.011, 10.462, 9.399], [-0.067, 8.478, 9.38], [-3.275, 3.25, 9.341], [3.234, 5.283, 9.424], [1.55, 2.546, 10.095], [4.872, 5.957, 10.084], [-1.583, 5.954, 10.107], [1.584, 8.011, 10.341], [-1.703, 7.949, 10.334], [-4.761, 5.753, 10.331], [-1.64, 2.63, 10.384], [1.569, 5.983, 10.377], [-1.57, 4.925, 11.762], [-4.03, 5.776, 12.24], [1.053, 5.567, 12.237], [1.48, 3.102, 12.423], [1.448, 8.487, 12.784], [-2.31, 8.371, 12.861], [-2.222, 1.665, 12.831], [-0.196, 1.513, 14.526], [1.848, 6.701, 14.634], [3.862, 5.008, 14.609], [-2.622, 6.627, 14.666], [-2.536, 3.395, 14.591], [-0.344, 8.49, 14.666], [-0.276, 4.951, 14.677], [-4.68, 4.973, 14.75], [1.839, 3.238, 14.85], [1.386, 8.429, 16.716], [1.352, 1.508, 16.752], [1.375, 4.986, 16.749], [-0.77, 3.245, 16.739], [-0.736, 6.715, 16.686], [5.728, 4.961, 16.699], [3.622, 3.234, 16.787], [3.622, 6.753, 16.712], [-2.91, 4.971, 16.816], [-1.16, 8.481, 18.782], [-1.178, 1.516, 18.798], [-1.177, 4.969, 18.815], [-3.306, 3.232, 18.843], [-3.304, 6.726, 18.83], [3.178, 5.004, 18.824], [1.047, 3.234, 18.884], [1.046, 6.718, 18.89], [-5.431, 4.995, 18.889], [2.68, 3.234, 20.942], [2.785, 6.742, 20.912], [-3.746, 4.961, 20.962], [0.64, 8.475, 20.951], [0.621, 1.471, 20.99], [0.625, 5.022, 20.913], [-1.426, 3.224, 21.004], [-1.51, 6.739, 20.906], [4.972, 5.003, 20.905]]}}], "notes_on_the_results": {"notes": ["at electron barriers under 0.37 eV the Fermi level is inside r²SCAN's own conduction band, whose electrons may hold the barrier up"]}, "run_times": ["structure search with the learned potential PET-MAD, 3 runs (188 to 200 atoms): 807 to 998 s each on 16 vCPUs (AMD EPYC, Intel Xeon).", "r²SCAN relaxation in our DFT code, 3 runs (188 to 200 atoms): 340 to 661 s each on 16 vCPUs (Intel Xeon).", "r²SCAN single point in our DFT code (200 atoms): 687 s on 60 vCPUs (Intel Xeon).", "r²SCAN single point in our DFT code, 2 runs (188 atoms): 255 to 727 s each on 16 vCPUs (Intel Xeon)."]}